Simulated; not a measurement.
{"formula": "Ba2Pu3O8", "space_group": "C2/m", "property": "relaxed structure and formation energy", "method": {"name": "r²SCAN", "program": "dft", "known_error": "On compounds of Pa to Cm in our tests, with or without rVV10, it missed over 50 measured formation enthalpies by 0.07 to 0.08 eV per atom and 147 volumes by 2.2% on average."}, "notes": ["A learned potential took the relaxation's first steps, and DFT finished it. No distortion of lower symmetry was looked for, except any that an order of spins or orbitals brings, so the crystal may be unstable against one.", "The values with spin–orbit coupling rest on a further run, with no atom moved and the spins started along c. All the others leave it out. With Pa to Cm we haven't tested the coupling's effect on the formation energy against measurement, and it can differ much between functionals and between programs.", "The hull is built from a list of measured and predicted phases of these elements, in the same method. Most of those were relaxed by a learned potential and then loosely by DFT, which in a few left the potential's cell as it was.", "In our tests the cohesive energies of Th to Cm missed by up to 1 eV per atom.", "The density takes Pu's mass number as 244.", "A label such as Pu1 counts that element's sites, in the structure's order.", "The formation energy is relative to bcc Ba, distorted δ-Pu (not its usual form, antiferromagnetic in r²SCAN, unlike the real metal) and O₂ molecules.", "Our list of phases has no other structure of this formula, so none was compared.", "A partly filled 5f shell has several states in r²SCAN, and a calculation can end in one that is up to 0.1 eV per atom above the lowest, with another gap and another ranking of the magnetic orders.", "The moments on plutonium are the spins alone, without the orbital moment, which opposes the spin and is usually as large or larger. The real moments on plutonium, and their order, may be quite different, or they may vanish.", "Plutonium has no stable isotope, so this crystal is radioactive.", "r²SCAN can choose the wrong magnetic order, or give one to a crystal that really has none."], "caution": "Some of these results are doubtful; see the notes after them.", "values": {"formation_energy_eV_per_atom": -3.304, "energy_above_hull_meV_per_atom": 92, "cohesive_energy_eV_per_atom": 6.11, "band_gap_eV": 0.72, "gap_is_direct": false, "least_direct_gap_eV": 0.77, "density_g_per_cm3": 7.68, "volume_Å3_per_atom": 18.88, "magnetic_order": "ferromagnetic", "kind_of_order_is_decided_in_this_method": false, "net_moment_μB_per_formula_unit": 12.0, "formation_energy_with_spin_orbit_eV_per_atom": -3.334, "band_gap_with_spin_orbit_eV": 0.63, "dimensions_of_bonding": 3, "is_polar": false, "nearest_neighbours_Å": {"Pu–O": 2.2, "Ba–O": 2.64}, "neighbours": {"Ba": "6 O at 2.64 to 2.84 Å [distorted BaO₆ trigonal prism]", "Pu1": "6 O (4 at 2.23 and 2 at 2.28 Å) [PuO₆ octahedron, angles 79 to 101°]", "Pu2": "6 O (2 at 2.20, 2 at 2.23 and 2 at 2.33 Å) [PuO₆ octahedron, angles 76 to 104°]", "O1": "3 Pu (1 at 2.28 and 2 at 2.33 Å) and 1 Ba at 2.82 Å", "O2": "2 Pu at 2.20 Å (103° apart) and 1 Ba at 2.66 Å", "O3": "2 Pu at 2.23 Å (103° apart) and 2 Ba at 2.64 and 2.84 Å"}, "shortest_distances_of_other_pairs_Å": {"Pu–Pu": 3.44, "Ba–Pu": 3.87}, "lowest_mixture_of_other_formulas": [{"formula": "BaPuO3", "space_group": "Pnma", "share_of_atoms": 0.769, "formation_energy_eV_per_atom": -3.34, "structure_is_from": "the Materials Project"}, {"formula": "PuO2", "space_group": "Fm-3m", "share_of_atoms": 0.231, "formation_energy_eV_per_atom": -3.581, "structure_is_from": "the Materials Project"}], "energy_above_that_mixture_meV_per_atom": 92}, "structure": {"cell": {"a": 12.484, "b": 7.114, "c": 5.95, "beta": 111.73}, "sites": [["Ba", "4i", 0.2872, 0, 0.8454], ["Pu", "2a", 0, 0, 0], ["Pu", "4h", 0, 0.258, 0.5], ["O", "4i", 0.0918, 0, 0.4106], ["O", "4i", 0.4007, 0, 0.5457], ["O", "8j", 0.1031, 0.2114, 0.8912]], "relaxed_in": "r²SCAN", "before_relaxation": {"source": "a calculated one from the Alexandria database", "space_group": "C2/m", "cell": {"a": 12.584, "b": 7.057, "c": 5.966, "beta": 111.19}, "sites": [["Ba", "4i", 0.2872, 0, 0.8433], ["Pu", "2a", 0, 0, 0], ["Pu", "4h", 0, 0.2565, 0.5], ["O", "4i", 0.0923, 0, 0.4088], ["O", "4i", 0.4007, 0, 0.5406], ["O", "8j", 0.1007, 0.2127, 0.8905]]}}, "notes_on_the_results": {"notes": ["Through its 6 O, Ba shares edges with 2 Ba and 3 Pu, and corners with 7 Pu. Through its 6 O, Pu1 shares edges with 2 Ba and 4 Pu, and corners with 6 Ba. Through its 6 O, Pu2 shares edges with 2 Ba and 4 Pu, and corners with 4 Ba.", "The magnetic order is undecided, since the lowest states are too close to rank with confidence.", "The band gap is indirect, from Γ to a point near k = (0.13, 0.5, 0.2). Both edges of the gap belong to the majority spin. The least direct gap within one spin lies at Γ. r²SCAN puts the filled 5f levels of plutonium too high and the empty ones too low, so the real gap may be much wider than r²SCAN's, as it was by 1.5 to 2 eV in our tests of three dioxides. Here k is in the reciprocal axes of the conventional cell.", "Spin–orbit coupling changes the gap by at most a third, and on average narrows the direct gaps by under a third of the least one, so the bands are taken not to be inverted by it."]}, "run_times": {"relaxation_and_ground_state": ["The learned potential PET-OMat, first guess at the structure, which DFT may not use (13 atoms): 11 s on 4 vCPUs (AMD EPYC).", "r²SCAN single point, 5 runs (13 atoms, spin-polarised): from 56 s to 98 s (both of those: 75 k-points, light settings) on 4 vCPUs (Intel Xeon), summing to 5.8 min.", "r²SCAN single point, 18 runs (spin-polarised): from 25 s (13 atoms, 100 k-points, light settings) to 3.8 min (52 atoms, 24 k-points, light settings) on 16 vCPUs (Intel Xeon), summing to 24 min.", "r²SCAN relaxation (13 atoms, 105 k-points, spin-polarised, 7 steps): 96 s on 16 vCPUs (Intel Xeon).", "r²SCAN single point with band energies, 3 runs (13 atoms, spin-polarised): from 30 s (60 k-points, bands at 19 k-points) to 86 s (180 k-points, bands at 158 k-points) on 16 vCPUs (Intel Xeon), summing to 3.0 min.", "r²SCAN+SOC single point with band energies, 2 runs (13 atoms, 60 k-points): 4.7 min (bands at 19 k-points) and 7.6 min (with a search for the band edges over many further k-points) on 16 vCPUs (Intel Xeon).", "Together these used 11 vCPU-hours."]}}